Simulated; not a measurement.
{"material": "amorphous SiO₂/largely crystalline HfO₂ with an oxide layer of 75% Al and 25% Eu", "family": "dipole layers between amorphous silica and largely crystalline hafnia", "design": {"dopant": "Eu", "codopant": "Al", "share": 75}, "added_cations_1e14_per_cm2": {"Al": 5.44, "Eu": 1.81}, "method": "Learned potentials made this structure. NEP89 quenched the two films, and PET-MAD relaxed them, and then, with every mass set to 25 u, melted the middle of the stack at 5000 K, held it at 3200 K for 4.5 ps, cooled it to 1400 K in 9 ps and then to 100 K, and relaxed it. r²SCAN in VASP at 420 eV (PAW, Γ point, dipole correction) then relaxed it for up to 12 steps, towards 0.12 eV/Å. Atoms tagged 0 stayed where the potentials put them, and those tagged 2 moved as one body. A threshold shift is the vacuum step of a blank, which is the same stack with a layer of HfO₂, less this stack's. The learned potential is poor for open 4f shells, so it melted Y in place of Eu, and only the DFT relaxation tells the two apart. There Eu is trivalent, with its 4f electrons held in the core, so their levels are left out of the gap. Our DFT code has no PAW file of Eu, Gd or Yb with 4f in the core, so VASP calculated these cells. The undoped ones are our DFT code's.", "check_against_measurements": "This method missed its check: for six elements, differences between mean shifts were 0.32 V off, where 0.25 was allowed and predicting no change gives 0.44. That supports a large change's direction, and not its size. The other quantities are unchecked. Measured with Al alone, in other stacks: +40 mV for each 10¹⁴/cm² (Suarez-Segovia et al., IEEE Electron Device Letters), and +0.12 V for 0.56 nm of its oxide (Zheng et al., IEEE Transactions on Electron Devices, 2022). No measured shift was compared for Eu.", "limits": "There is no silicon channel, gate metal or fixed charge, and the layer was put at the interface by hand. The potentials have no explicit long-range electrostatics. PET-MAD's energies favour large dipoles more than r²SCAN's do, so it probably exaggerates differences between layers. The slab's free faces can set its gap. The melt's height is fixed by an assumed volume for each oxide, which the added thickness mostly repeats.", "note": "This is one small glass. Its step scatters from glass to glass by 0.6 to 1.2 V, depending on the layer, so only the mean of many is a prediction. A state's shares are of its weight inside VASP's PAW spheres, and another division would give other shares.", "zero_of_the_shifts": "The blank only adds HfO₂ to HfO₂, which should shift nothing, yet its vacuum step lies 0.26 ± 0.05 V from that of the stack with no layer, for an unknown cause. So the zero of these shifts is unsure by about that much, and those from the blank were mostly more negative than the measured ones.", "threshold_shift_of_all_cells_V": {"mean": 0.061, "standard_error": 0.088, "cells": 125, "mean_from_the_stack_with_no_layer": 0.329}, "r2SCAN": {"vacuum_step_hafnia_less_silica_eV": -2.394, "slab_gap_eV": 3.773, "highest_filled_state_shares": {"Si": 0.01, "O": 0.93, "Hf": 0.0, "Al": 0.0, "Eu": 0.06}, "lowest_empty_state_shares": {"Si": 0.0, "O": 0.17, "Hf": 0.83, "Al": 0.0, "Eu": 0.0}, "threshold_shift_V": 0.886, "largest_force_left_eV_per_angstrom": 0.111, "dopants": {"Al": {"effective_coordination_number": 4.36, "oxygen_bond_angstrom": 1.793, "share_of_its_oxygens_on_Si": 0.27, "share_of_its_oxygens_on_Hf": 0.68}, "Eu": {"effective_coordination_number": 5.18, "oxygen_bond_angstrom": 2.317, "share_of_its_oxygens_on_Si": 0.64, "share_of_its_oxygens_on_Hf": 0.55}}, "Si_O_Si_bridges": 41, "oxygens_on_one_Si": 14, "O_O_bonds": 0}, "structure_from_the_learned_potentials": {"cell_angstrom": [10.5, 10.5, 29.0], "elements": "Si O O O O O O Si O Si O O Si O Si Si O O O O O O O Si O Si Si Si O Si O O Si O Si O O O Si Si O O O O O O Si Si O O O O O O Si Si O O O O O Si Si O O O O Si O Si O Si O Hf Hf O Hf Hf Hf O O Hf Hf O O Hf Hf O Hf O O O O O O O Hf O Hf Hf O O O Hf O O O O O O Hf O O Hf O O O Hf O O O Hf O O O Hf O Hf O O O O O O O Hf Hf O Hf Hf O O O O Al O O Al O O O Eu Al O O O Eu O Al Al Al O O O", "tags": "00010101010100010110011010101001110000010110100111100011001011001011111012222121222122121121212221111221221122111111122222211221112121211221211111111111111111111111", "positions_angstrom": [[4.192, 7.309, 6.522], [10.113, 2.678, 7.198], [5.676, 0.878, 5.4], [3.986, 4.779, 12.436], [7.445, 2.252, 6.905], [3.857, 7.356, 12.804], [2.158, 2.069, 6.676], [6.68, 9.058, 11.426], [2.629, 6.923, 6.294], [0.979, 2.525, 12.681], [1.363, 6.406, 8.622], [2.127, 6.167, 11.155], [7.486, 5.762, 8.856], [6.693, 7.176, 8.743], [5.198, 10.013, 6.219], [8.623, 0.225, 10.075], [8.448, 8.192, 6.655], [7.761, 5.451, 10.444], [0.384, 8.546, 12.866], [10.499, 6.681, 6.255], [5.989, 3.708, 5.532], [3.57, 2.833, 10.706], [1.245, 8.504, 10.293], [3.377, 1.341, 7.472], [8.815, 0.052, 14.816], [1.363, 6.176, 6.995], [9.119, 1.469, 14.234], [5.959, 2.256, 6.282], [6.075, 9.107, 12.903], [1.162, 3.162, 7.358], [6.44, 9.789, 7.24], [9.051, 6.122, 12.929], [1.092, 6.895, 10.139], [9.996, 10.365, 10.894], [8.837, 1.728, 7.503], [5.156, 6.067, 6.162], [8.263, 9.516, 9.058], [6.666, 4.734, 7.902], [5.213, 7.354, 9.36], [2.232, 2.281, 16.676], [4.788, 8.552, 5.616], [5.253, 2.489, 12.65], [4.612, 6.242, 10.364], [4.737, 2.256, 7.382], [7.376, 0.031, 11.115], [1.644, 3.34, 8.914], [6.424, 5.077, 6.308], [6.39, 2.347, 13.779], [6.448, 3.757, 14.61], [2.567, 2.642, 13.145], [0.088, 3.779, 13.078], [8.926, 6.031, 8.173], [8.643, 1.626, 9.11], [3.774, 10.405, 6.888], [3.846, 3.184, 12.256], [8.666, 6.496, 11.362], [4.245, 7.67, 8.12], [7.83, 5.786, 5.808], [5.516, 8.66, 10.334], [1.404, 4.589, 6.672], [1.942, 10.324, 12.168], [0.758, 9.481, 11.501], [8.938, 6.659, 6.662], [8.978, 0.225, 6.89], [0.163, 1.334, 13.581], [2.813, 1.052, 8.969], [10.092, 6.562, 10.619], [2.258, 2.267, 9.96], [1.077, 2.155, 11.086], [3.657, 6.195, 11.715], [7.873, 7.904, 11.411], [8.029, 9.513, 7.448], [3.898, 2.511, 16.815], [9.484, 1.518, 23.173], [4.236, 9.352, 22.072], [0.737, 7.913, 23.597], [5.985, 1.517, 23.174], [8.298, 2.244, 17.453], [9.484, 6.768, 23.172], [4.29, 9.664, 19.939], [2.486, 8.235, 21.78], [7.734, 9.355, 22.076], [2.485, 6.764, 23.169], [4.336, 4.319, 19.95], [0.732, 5.472, 23.539], [0.735, 4.101, 22.071], [9.454, 5.152, 19.414], [7.73, 5.474, 23.546], [2.638, 0.529, 19.475], [0.511, 9.088, 16.166], [7.736, 2.667, 23.6], [7.766, 5.78, 15.878], [5.985, 2.987, 21.784], [2.629, 9.643, 18.022], [7.736, 7.916, 23.6], [4.234, 7.913, 23.598], [7.734, 4.104, 22.074], [9.227, 3.939, 17.872], [0.963, 8.439, 17.992], [6.026, 0.616, 19.241], [9.01, 8.024, 14.845], [2.485, 2.985, 21.779], [4.233, 2.664, 23.598], [4.216, 8.282, 18.341], [7.73, 0.225, 23.548], [9.473, 0.265, 21.589], [1.424, 3.518, 15.998], [2.602, 7.141, 17.419], [0.737, 2.663, 23.597], [2.48, 0.26, 21.587], [2.364, 5.624, 19.491], [6.007, 7.362, 18.187], [4.039, 6.849, 19.714], [4.624, 0.605, 16.073], [2.475, 0.983, 15.7], [7.492, 9.462, 19.734], [5.29, 9.969, 17.628], [0.736, 9.351, 22.072], [9.484, 8.239, 21.784], [5.98, 0.264, 21.588], [0.732, 0.222, 23.541], [4.235, 4.102, 22.071], [2.482, 5.51, 21.587], [9.381, 0.539, 17.468], [9.494, 8.662, 18.431], [5.985, 6.765, 23.173], [5.979, 5.514, 21.586], [6.071, 5.663, 19.47], [5.624, 4.575, 17.724], [0.806, 9.852, 19.81], [4.235, 0.222, 23.544], [1.761, 1.788, 18.168], [5.986, 8.238, 21.785], [4.317, 1.762, 19.32], [9.473, 5.514, 21.587], [5.795, 5.201, 15.756], [9.316, 10.45, 19.413], [9.485, 2.989, 21.784], [2.485, 1.515, 23.171], [2.158, 5.434, 16.142], [4.235, 5.471, 23.542], [0.607, 6.59, 18.909], [7.605, 4.318, 20.005], [0.779, 4.32, 20.021], [10.158, 7.276, 13.807], [7.96, 1.485, 19.428], [9.044, 2.55, 15.488], [7.701, 8.124, 18.433], [7.923, 2.049, 13.256], [2.82, 4.512, 17.933], [0.6, 6.163, 14.933], [9.46, 4.584, 14.698], [7.512, 7.487, 15.499], [3.977, 9.476, 14.889], [5.917, 1.176, 14.781], [5.843, 7.213, 14.979], [1.789, 9.967, 14.274], [3.844, 5.351, 15.321], [4.893, 8.29, 13.86], [4.296, 3.418, 18.364], [9.227, 9.466, 16.086], [7.692, 8.729, 16.755], [6.355, 1.732, 17.499], [8.031, 6.608, 19.253]]}, "structure_after_r2SCAN": {"cell_angstrom": [10.5, 10.5, 29.0], "elements": "Si O O O O O O Si O Si O O Si O Si Si O O O O O O O Si O Si Si Si O Si O O Si O Si O O O Si Si O O O O O O Si Si O O O O O O Si Si O O O O O Si Si O O O O Si O Si O Si O Hf Hf O Hf Hf Hf O O Hf Hf O O Hf Hf O Hf O O O O O O O Hf O Hf Hf O O O Hf O O O O O O Hf O O Hf O O O Hf O O O Hf O O O Hf O Hf O O O O O O O Hf Hf O Hf Hf O O O O Al O O Al O O O Eu Al O O O Eu O Al Al Al O O O", "tags": "00010101010100010110011010101001110000010110100111100011001011001011111012222121222122121121212221111221221122111111122222211221112121211221211111111111111111111111", "positions_angstrom": [[4.192, 7.309, 6.522], [10.113, 2.678, 7.198], [5.676, 0.878, 5.4], [3.933, 4.861, 12.416], [7.445, 2.252, 6.905], [3.76, 7.457, 12.759], [2.158, 2.069, 6.676], [6.671, 9.088, 11.374], [2.629, 6.923, 6.294], [1.014, 2.579, 12.621], [1.363, 6.406, 8.622], [2.068, 6.235, 11.147], [7.486, 5.762, 8.856], [6.693, 7.176, 8.743], [5.198, 10.013, 6.219], [8.604, 0.246, 10.053], [8.448, 8.192, 6.655], [7.732, 5.438, 10.44], [0.36, 8.559, 12.708], [10.499, 6.681, 6.255], [5.989, 3.708, 5.532], [3.572, 2.924, 10.627], [1.187, 8.539, 10.15], [3.377, 1.341, 7.472], [8.746, 0.04, 14.499], [1.363, 6.176, 6.995], [9.118, 1.471, 14.005], [5.959, 2.256, 6.282], [6.073, 9.153, 12.852], [1.162, 3.162, 7.358], [6.44, 9.789, 7.24], [9.004, 6.126, 12.879], [1.045, 6.926, 10.098], [9.983, 10.418, 10.855], [8.837, 1.728, 7.503], [5.156, 6.067, 6.162], [8.263, 9.516, 9.058], [6.666, 4.734, 7.902], [5.213, 7.354, 9.36], [2.189, 2.357, 16.401], [4.788, 8.552, 5.616], [5.314, 2.642, 12.463], [4.589, 6.272, 10.375], [4.737, 2.256, 7.382], [7.357, 0.062, 11.084], [1.644, 3.34, 8.914], [6.424, 5.077, 6.308], [6.455, 2.432, 13.567], [6.571, 3.822, 14.442], [2.614, 2.682, 13.069], [0.124, 3.836, 13.001], [8.926, 6.031, 8.173], [8.643, 1.626, 9.11], [3.774, 10.405, 6.888], [3.86, 3.274, 12.165], [8.628, 6.507, 11.323], [4.245, 7.67, 8.12], [7.83, 5.786, 5.808], [5.501, 8.685, 10.303], [1.404, 4.589, 6.672], [1.972, 10.32, 12.004], [0.746, 9.512, 11.37], [8.938, 6.659, 6.662], [8.978, 0.225, 6.89], [0.197, 1.37, 13.475], [2.813, 1.052, 8.969], [10.051, 6.595, 10.587], [2.272, 2.274, 9.934], [1.101, 2.152, 11.053], [3.594, 6.267, 11.687], [7.845, 7.919, 11.372], [8.029, 9.513, 7.448], [3.849, 2.623, 16.555], [9.376, 1.61, 22.853], [4.128, 9.443, 21.752], [0.629, 8.004, 23.277], [5.876, 1.608, 22.854], [8.192, 2.296, 17.211], [9.376, 6.859, 22.852], [4.19, 9.747, 19.655], [2.378, 8.327, 21.46], [7.625, 9.446, 21.755], [2.377, 6.856, 22.849], [4.23, 4.414, 19.671], [0.623, 5.564, 23.219], [0.627, 4.193, 21.751], [9.361, 5.225, 19.089], [7.622, 5.566, 23.226], [2.547, 0.59, 19.172], [0.426, 9.18, 15.956], [7.628, 2.758, 23.279], [7.715, 5.885, 15.806], [5.877, 3.079, 21.464], [2.529, 9.682, 17.762], [7.628, 8.008, 23.28], [4.126, 8.005, 23.278], [7.625, 4.196, 21.754], [9.131, 4.027, 17.522], [0.863, 8.494, 17.731], [5.921, 0.685, 18.983], [8.99, 8.049, 14.701], [2.377, 3.076, 21.458], [4.124, 2.755, 23.278], [4.12, 8.354, 18.047], [7.622, 0.317, 23.228], [9.365, 0.357, 21.268], [1.365, 3.593, 15.734], [2.517, 7.199, 17.152], [0.629, 2.755, 23.277], [2.372, 0.352, 21.267], [2.265, 5.709, 19.192], [5.914, 7.439, 17.941], [3.906, 6.949, 19.422], [4.642, 0.732, 15.859], [2.496, 1.047, 15.476], [7.389, 9.532, 19.453], [5.206, 10.05, 17.411], [0.627, 9.443, 21.751], [9.375, 8.331, 21.464], [5.872, 0.356, 21.268], [0.623, 0.314, 23.221], [4.126, 4.194, 21.751], [2.373, 5.602, 21.266], [9.254, 0.573, 17.189], [9.4, 8.709, 18.18], [5.877, 6.856, 22.853], [5.871, 5.605, 21.266], [5.996, 5.743, 19.179], [5.57, 4.625, 17.493], [0.706, 9.926, 19.516], [4.127, 0.314, 23.223], [1.691, 1.857, 17.886], [5.878, 8.33, 21.464], [4.222, 1.836, 19.039], [9.364, 5.606, 21.267], [5.808, 5.241, 15.543], [9.217, 10.496, 19.116], [9.376, 3.081, 21.464], [2.377, 1.607, 22.851], [2.155, 5.496, 15.892], [4.126, 5.563, 23.222], [0.491, 6.626, 18.58], [7.518, 4.386, 19.693], [0.667, 4.406, 19.718], [10.134, 7.311, 13.659], [7.875, 1.538, 19.142], [8.992, 2.482, 15.312], [7.603, 8.193, 18.164], [7.972, 2.125, 13.018], [2.739, 4.574, 17.677], [0.622, 6.27, 14.779], [9.456, 4.596, 14.689], [7.466, 7.554, 15.302], [4.028, 9.515, 14.82], [5.922, 1.267, 14.545], [5.82, 7.215, 14.785], [1.843, 9.92, 14.12], [3.867, 5.412, 15.158], [4.877, 8.342, 13.759], [4.216, 3.498, 18.106], [9.142, 9.546, 15.841], [7.582, 8.845, 16.51], [6.253, 1.787, 17.221], [7.938, 6.676, 18.981]]}, "run_times": ["melt and quench of 2 cells with the learned potential PET-MAD, 64 runs (164 atoms): 3,118 to 6,490 s each on 4 vCPUs (AMD EPYC).", "r²SCAN relaxation in VASP, 128 runs (164 atoms): 824 to 10,440 s each on 16 vCPUs (AMD EPYC, Intel Xeon).", "HSE06 single point in VASP, 4 runs (164 atoms): 1,146 to 2,116 s each on 16 vCPUs (AMD EPYC)."]}